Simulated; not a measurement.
{"material": "amorphous Al₀.₈Si₀.₂O₀.₉₇N₀.₄₂ on Si", "family": "amorphous insulators on silicon, germanium and other cubic channels", "design": {"channel": "Si", "host": "Al", "guest": "Si", "share": 0.2, "nitrogen": 0.3}, "what": "one cell of amorphous Al₀.₈Si₀.₂O₀.₉₇N₀.₄₂", "formula": "Al42N22O52Si11", "method": "Quenched from the melt with the learned potential PET-MAD, which also gave the vibrations, and relaxed with its cell in r²SCAN (our DFT code). The gap with vibrations is from one snapshot, so its difference from the gap at rest is noisy. A gap is at Γ. It passes over one filled level for every 20 anions, and up to as many empty ones that are spread over fewer than ten atoms. Our DFT code is version 0.2.0, and VASP is version 6.6.1, in our patched build r10. PET-MAD gives forces in two ways, as the gradient of its energy and by a quicker direct prediction, which needn't agree with it. This cell was quenched with the gradient, and the glasses in the method's own check against measurements with the direct forces. The optical permittivity is from r²SCAN in VASP.", "check_against_measurements": {"summary": "This method failed its check, against internal photoemission from one group on 12 channels and photoemission from seven groups on silicon. Between channels, a change in the insulator's conduction edge over the channel's valence edge was 0.68 eV off (root mean square), where 0.5 was allowed and predicting no change gives 0.70. A change of insulator was 0.69 eV off for electrons, against 0.64, and 0.87 for holes, against 0.92. Without silica, both were about twice as far off as predicting no change. Against internal photoemission, the conduction edges of insulators other than silica lay 0.5 eV too low on silicon, on average, and 0.5 eV too high on germanium. Barriers for holes were 0.7 eV too high on average, and Al₂O₃'s and HfO₂'s on silicon 0.9 to 2.3 eV too high. Nine of the alloy channels weren't compared, SiGe among them. The channel's gap, which the barrier for electrons subtracts, is unchecked, as are the density, the permittivity and the bonds.", "properties": {}}, "caveats": ["By our own rule, a cell is partly crystallised if its cations' strongest Bragg peak is over half a perfect crystal's. Glassy ones have 0.15 to 0.4 of it, and some lie between.", "The hybrid's gaps of these glasses can miss those of real films by about 2 eV either way. Silica's is 9.9 eV against a measured 8.9 (Afanas'ev and Stesmans, 2000)."], "quench_ps": 13.8, "partly_crystallised": false, "density_g_cm3": 2.87, "optical_permittivity_zz": 3.002, "gap_ev": {"r2scan": 3.658, "hse06": 4.548, "dielectric_dependent_pbe0": 6.022, "dielectric_dependent_pbe0_with_vibrations": 5.785}, "cations": {"Al": {"anions_around": 4.286, "median_bond_angstrom": 1.827}, "Si": {"anions_around": 4.0, "median_bond_angstrom": 1.681}}, "largest_force_left_ev_angstrom": 0.047, "structure_from_learned_potential": {"lattice_angstrom": [[11.418, 0.0, 0.0], [0.0, 11.418, 0.0], [0.0, 0.0, 11.418]], "sites_fractional": [["O", 0.6342, 0.8596, 0.7631], ["Si", 0.2569, 0.5071, 0.348], ["O", 0.6752, 0.1969, 0.4809], ["Al", 0.8863, 0.9916, 0.2431], ["O", 0.2028, 0.1988, 0.7759], ["O", 0.565, 0.0653, 0.6933], ["O", 0.7975, 0.1064, 0.0516], ["O", 0.4319, 0.1668, 0.8712], ["Al", 0.4735, 0.7105, 0.0547], ["Al", 0.7305, 0.3738, 0.7859], ["O", 0.6931, 0.7202, 0.3447], ["O", 0.3909, 0.2784, 0.1191], ["O", 0.887, 0.4017, 0.8323], ["N", 0.4128, 0.1908, 0.3693], ["Si", 0.6556, 0.96, 0.6689], ["O", 0.1438, 0.8082, 0.1907], ["Al", 0.3713, 0.6569, 0.5866], ["N", 0.0045, 0.0364, 0.1565], ["Al", 0.823, 0.7867, 0.2923], ["Al", 0.339, 0.1947, 0.5213], ["Al", 0.8804, 0.5578, 0.1586], ["Al", 0.2381, 0.4956, 0.9389], ["Si", 0.353, 0.797, 0.8066], ["Al", 0.073, 0.1165, 0.7664], ["Al", 0.8004, 0.2176, 0.3763], ["Al", 0.4026, 0.0396, 0.2733], ["O", 0.6373, 0.4984, 0.8631], ["Al", 0.0071, 0.8442, 0.4842], ["Si", 0.2199, 0.0186, 0.4063], ["Al", 0.3142, 0.0711, 0.7811], ["O", 0.5615, 0.0453, 0.2692], ["O", 0.1329, 0.9304, 0.4702], ["O", 0.2081, 0.6451, 0.5904], ["N", 0.5215, 0.6701, 0.5191], ["Al", 0.1397, 0.9627, 0.1623], ["O", 0.2227, 0.4079, 0.0608], ["O", 0.986, 0.4548, 0.125], ["O", 0.0037, 0.2678, 0.0236], ["O", 0.3883, 0.5987, 0.12], ["Al", 0.8451, 0.0988, 0.7794], ["Si", 0.6489, 0.6178, 0.2462], ["O", 0.5936, 0.9035, 0.5455], ["N", 0.3529, 0.8108, 0.6524], ["N", 0.5948, 0.9076, 0.03], ["Al", 0.5626, 0.1878, 0.7821], ["Al", 0.4888, 0.5552, 0.8388], ["Al", 0.4477, 0.1724, 0.0268], ["Al", 0.0735, 0.7029, 0.2771], ["O", 0.823, 0.6784, 0.7603], ["Al", 0.6512, 0.7543, 0.5037], ["N", 0.7212, 0.204, 0.8428], ["O", 0.7871, 0.0053, 0.6735], ["N", 0.7663, 0.8892, 0.1832], ["O", 0.791, 0.0942, 0.2938], ["N", 0.3896, 0.9347, 0.8621], ["O", 0.3606, 0.9659, 0.4306], ["O", 0.7891, 0.3553, 0.6336], ["O", 0.1917, 0.1599, 0.4637], ["Si", 0.8968, 0.7047, 0.6459], ["Al", 0.0834, 0.9376, 0.8999], ["O", 0.166, 0.988, 0.7698], ["Al", 0.6789, 0.3799, 0.1807], ["Al", 0.0129, 0.4832, 0.7609], ["Al", 0.2056, 0.3375, 0.7064], ["O", 0.1465, 0.4474, 0.4318], ["N", 0.0093, 0.8049, 0.6385], ["O", 0.3529, 0.5536, 0.4491], ["O", 0.8002, 0.7394, 0.5438], ["Al", 0.6589, 0.0198, 0.1427], ["O", 0.0242, 0.8037, 0.9452], ["O", 0.059, 0.3689, 0.6487], ["N", 0.2122, 0.7533, 0.8184], ["N", 0.1944, 0.6051, 0.265], ["O", 0.1961, 0.6359, 0.0093], ["O", 0.401, 0.0495, 0.104], ["Al", 0.5748, 0.1786, 0.3559], ["O", 0.9525, 0.1692, 0.6841], ["N", 0.5409, 0.4217, 0.5044], ["N", 0.3316, 0.3279, 0.6096], ["Al", 0.0982, 0.3479, 0.1224], ["Al", 0.9055, 0.3976, 0.9907], ["O", 0.9259, 0.6882, 0.2239], ["O", 0.5987, 0.1645, 0.0568], ["Al", 0.3982, 0.4418, 0.101], ["O", 0.5596, 0.4398, 0.0987], ["O", 0.0387, 0.6974, 0.4268], ["N", 0.7506, 0.513, 0.2325], ["O", 0.3393, 0.4177, 0.2747], ["Si", 0.7047, 0.8135, 0.0678], ["Al", 0.3429, 0.9377, 0.0189], ["Al", 0.0911, 0.2848, 0.3986], ["O", 0.7921, 0.7841, 0.9655], ["Al", 0.8795, 0.6795, 0.9013], ["O", 0.1911, 0.9676, 0.0118], ["Al", 0.0881, 0.5786, 0.5177], ["Al", 0.2596, 0.6912, 0.1449], ["Al", 0.5471, 0.8713, 0.8834], ["N", 0.4657, 0.7152, 0.8833], ["N", 0.2402, 0.036, 0.2629], ["N", 0.6283, 0.679, 0.107], ["Al", 0.1695, 0.783, 0.6661], ["Al", 0.9547, 0.1164, 0.0327], ["O", 0.1533, 0.2834, 0.255], ["N", 0.0158, 0.5955, 0.8713], ["Al", 0.9306, 0.295, 0.5955], ["N", 0.9727, 0.059, 0.8812], ["N", 0.5683, 0.3281, 0.7067], ["O", 0.9159, 0.8868, 0.3647], ["Si", 0.5018, 0.548, 0.4401], ["O", 0.9701, 0.5713, 0.6211], ["Al", 0.6756, 0.5162, 0.0146], ["Si", 0.458, 0.4012, 0.6314], ["O", 0.3612, 0.8095, 0.1015], ["O", 0.4263, 0.5335, 0.694], ["Si", 0.72, 0.2117, 0.9938], ["Al", 0.3168, 0.2652, 0.2569], ["O", 0.5335, 0.5616, 0.3037], ["O", 0.3922, 0.4744, 0.9306], ["Al", 0.4252, 0.9353, 0.5717], ["Al", 0.653, 0.3247, 0.5646], ["Si", 0.1116, 0.6961, 0.9089], ["O", 0.8295, 0.5614, 0.0072], ["N", 0.9377, 0.2733, 0.4369], ["O", 0.1753, 0.4484, 0.8079], ["O", 0.3563, 0.0721, 0.6263], ["O", 0.6723, 0.2797, 0.2893], ["N", 0.7574, 0.3475, 0.0397]]}, "structure_after_r2scan": {"lattice_angstrom": [[11.256, 0.111, -0.095], [0.111, 11.505, -0.001], [-0.095, -0.001, 11.538]], "sites_fractional": [["O", 0.6327, 0.8586, 0.7628], ["Si", 0.2568, 0.5095, 0.3473], ["O", 0.678, 0.198, 0.4806], ["Al", 0.886, 0.991, 0.2438], ["O", 0.2028, 0.1992, 0.7756], ["O", 0.5671, 0.0672, 0.6963], ["O", 0.7972, 0.1091, 0.0555], ["O", 0.4299, 0.1676, 0.8705], ["Al", 0.4706, 0.7055, 0.0527], ["Al", 0.7294, 0.3718, 0.7841], ["O", 0.6918, 0.7223, 0.3437], ["O", 0.3922, 0.2808, 0.1208], ["O", 0.8869, 0.4024, 0.8344], ["N", 0.4159, 0.1888, 0.369], ["Si", 0.6561, 0.9591, 0.6719], ["O", 0.1409, 0.8055, 0.1892], ["Al", 0.3721, 0.6566, 0.587], ["N", 0.0038, 0.0343, 0.1574], ["Al", 0.8207, 0.7885, 0.2909], ["Al", 0.3409, 0.19, 0.521], ["Al", 0.881, 0.5585, 0.1575], ["Al", 0.2333, 0.4976, 0.9381], ["Si", 0.3521, 0.7968, 0.8067], ["Al", 0.0723, 0.1187, 0.7704], ["Al", 0.8048, 0.2174, 0.3794], ["Al", 0.403, 0.0424, 0.2681], ["O", 0.6356, 0.4947, 0.8626], ["Al", 0.0088, 0.8431, 0.4828], ["Si", 0.2217, 0.0148, 0.4044], ["Al", 0.3137, 0.0697, 0.7812], ["O", 0.5637, 0.0474, 0.2622], ["O", 0.1324, 0.9311, 0.4679], ["O", 0.2085, 0.6417, 0.5931], ["N", 0.5228, 0.6698, 0.5199], ["Al", 0.1403, 0.958, 0.1615], ["O", 0.2233, 0.4112, 0.0602], ["O", 0.9867, 0.4536, 0.1249], ["O", 0.0072, 0.2668, 0.0267], ["O", 0.3875, 0.5977, 0.1202], ["Al", 0.844, 0.1014, 0.781], ["Si", 0.6483, 0.619, 0.2469], ["O", 0.5921, 0.904, 0.549], ["N", 0.351, 0.8092, 0.6536], ["N", 0.5945, 0.9117, 0.0262], ["Al", 0.5609, 0.189, 0.783], ["Al", 0.4858, 0.5541, 0.8376], ["Al", 0.443, 0.1749, 0.0252], ["Al", 0.072, 0.7038, 0.2775], ["O", 0.8228, 0.6832, 0.7586], ["Al", 0.6498, 0.7561, 0.5023], ["N", 0.7214, 0.2069, 0.8453], ["O", 0.7891, 0.0031, 0.6793], ["N", 0.7653, 0.8918, 0.1818], ["O", 0.7957, 0.092, 0.305], ["N", 0.3889, 0.9329, 0.8618], ["O", 0.3629, 0.9665, 0.4354], ["O", 0.7892, 0.3554, 0.6344], ["O", 0.1932, 0.1577, 0.4591], ["Si", 0.8977, 0.707, 0.6458], ["Al", 0.0823, 0.9391, 0.9004], ["O", 0.1651, 0.9904, 0.7747], ["Al", 0.6811, 0.3811, 0.1838], ["Al", 0.0121, 0.4827, 0.7612], ["Al", 0.2062, 0.3359, 0.7063], ["O", 0.1473, 0.4495, 0.4304], ["N", 0.0102, 0.8044, 0.6354], ["O", 0.3522, 0.5583, 0.4479], ["O", 0.7999, 0.7409, 0.5429], ["Al", 0.6569, 0.0212, 0.1344], ["O", 0.0203, 0.8065, 0.9383], ["O", 0.0576, 0.3691, 0.6492], ["N", 0.2115, 0.7512, 0.8172], ["N", 0.1924, 0.6037, 0.2607], ["O", 0.1949, 0.6385, 0.0079], ["O", 0.3976, 0.0533, 0.1007], ["Al", 0.5806, 0.1747, 0.3533], ["O", 0.95, 0.1704, 0.6859], ["N", 0.5392, 0.4227, 0.5055], ["N", 0.3305, 0.325, 0.6068], ["Al", 0.102, 0.3482, 0.1236], ["Al", 0.9065, 0.3975, 0.9912], ["O", 0.9228, 0.6884, 0.2227], ["O", 0.5964, 0.1677, 0.0529], ["Al", 0.3969, 0.4431, 0.0992], ["O", 0.5599, 0.4408, 0.0989], ["O", 0.0411, 0.6963, 0.4263], ["N", 0.7521, 0.5138, 0.2322], ["O", 0.344, 0.4215, 0.2772], ["Si", 0.7023, 0.8141, 0.0695], ["Al", 0.346, 0.9371, 0.0185], ["Al", 0.095, 0.2851, 0.3983], ["O", 0.7878, 0.7796, 0.968], ["Al", 0.8756, 0.6775, 0.9005], ["O", 0.1907, 0.9635, 0.0128], ["Al", 0.0878, 0.5776, 0.5189], ["Al", 0.2572, 0.6913, 0.1442], ["Al", 0.5486, 0.8684, 0.8829], ["N", 0.4666, 0.7138, 0.8833], ["N", 0.242, 0.026, 0.2628], ["N", 0.6265, 0.6826, 0.1105], ["Al", 0.1701, 0.7783, 0.6656], ["Al", 0.9564, 0.117, 0.0354], ["O", 0.1588, 0.2849, 0.2563], ["N", 0.0161, 0.5947, 0.8718], ["Al", 0.9316, 0.2944, 0.595], ["N", 0.9719, 0.063, 0.8839], ["N", 0.5679, 0.3271, 0.7057], ["O", 0.9169, 0.8839, 0.3624], ["Si", 0.503, 0.5494, 0.4406], ["O", 0.97, 0.5728, 0.6223], ["Al", 0.6765, 0.5078, 0.0126], ["Si", 0.4556, 0.4009, 0.6293], ["O", 0.3611, 0.808, 0.0992], ["O", 0.4246, 0.5323, 0.693], ["Si", 0.7194, 0.2141, 0.9947], ["Al", 0.325, 0.2725, 0.26], ["O", 0.535, 0.5628, 0.3061], ["O", 0.3906, 0.4768, 0.9302], ["Al", 0.4225, 0.9329, 0.5751], ["Al", 0.6524, 0.3234, 0.5647], ["Si", 0.1097, 0.6985, 0.9064], ["O", 0.8284, 0.5593, 0.0064], ["N", 0.9411, 0.2761, 0.4383], ["O", 0.1756, 0.4464, 0.8069], ["O", 0.355, 0.07, 0.6287], ["O", 0.6749, 0.2787, 0.2883], ["N", 0.7579, 0.3482, 0.0415]]}, "run_times": ["r²SCAN and HSE06 on the channel's crystal in our DFT code (8 atoms): 26 s on 16 vCPUs (Intel Xeon).", "melt and quench of the insulator on the channel with PET-MAD, 10 runs (245 atoms): 683 to 1,136 s each on 16 vCPUs (AMD EPYC, Intel Xeon).", "r²SCAN relaxation of the stack in our DFT code, 10 runs (245 atoms): 133 to 313 s each on 16 vCPUs (Intel Xeon).", "melt, quench and vibrations of the glass with PET-MAD, on its energy's gradient, 6 runs (127 atoms): 3,241 to 4,919 s each on 4 vCPUs (AMD EPYC, Intel Xeon).", "r²SCAN relaxation of the glass in our DFT code, 6 runs (127 atoms): 77 to 167 s each on 16 vCPUs (AMD EPYC).", "levels of the glass in our DFT code, once with HSE06 and twice with dielectric-dependent PBE0, 6 runs (127 atoms): 122 to 222 s each on 16 vCPUs (AMD EPYC, Intel Xeon)."]}